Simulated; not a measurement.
{"formula": "Y2Pt", "space_group": "Cmc2_1", "property": "relaxed structure and formation energy", "method": {"name": "r²SCAN", "program": "our DFT code", "known_error": "On alloys and other crystals with few anions or none in our tests, it missed measured formation enthalpies by 0.05 eV per atom and volumes by 1.5% on average. Its competing phases and elements may have used any of our builds. Put on one zero, their energies agreed within 0.13 meV per atom in nine of ten, but about one magnetic run in fifty ended in another state."}, "notes": ["A learned potential took the relaxation's first steps, and DFT finished it. No distortion of lower symmetry was looked for, except any that an order of spins or orbitals brings, so the crystal may be unstable against one.", "The values with spin–orbit coupling rest on a further run, with no atom moved and the spins started along c. All the others leave it out. In our tests on six compounds, our DFT code and VASP differed by 0.01 eV per atom on average in the coupling's effect on the formation energy.", "The hull is built from a list of measured and predicted phases of these elements, in the same method. Most of those were relaxed by a learned potential and then loosely by DFT, which in a few left the potential's cell as it was.", "In our tests the cohesive energies of 22 transition metals missed by 0.4 eV per atom on average, and a compound carries its elements' errors in proportion.", "The states at the Fermi level are averaged over about 0.1 eV.", "A label such as Y1 counts that element's sites, in the structure's order.", "The formation energy is relative to hcp Y (ferromagnetic in r²SCAN, unlike the real metal; the moments lower that metal by about 40 meV per Y atom) and fcc Pt."], "caution": "Some of these results are doubtful; see the notes after them.", "structure": {"cell": {"a": 3.731, "b": 12.473, "c": 6.764}, "sites": [["Y", "4a", 0, 0.0194, 0], ["Y", "4a", 0, 0.2858, 0.1748], ["Pt", "4a", 0, 0.3825, 0.7756]], "relaxed_in": "r²SCAN", "before_relaxation": {"source": "a calculated one from the Alexandria database", "space_group": "Cmc2_1", "cell": {"a": 3.767, "b": 12.414, "c": 6.77}, "sites": [["Y", "4a", 0, 0.0207, 0], ["Y", "4a", 0, 0.2873, 0.1762], ["Pt", "4a", 0, 0.3823, 0.7768]]}}, "values": {"formation_energy_eV_per_atom": -0.945, "energy_above_hull_meV_per_atom": 53, "cohesive_energy_eV_per_atom": 5.59, "band_gap_eV": 0.0, "states_at_fermi_level_per_eV_per_atom": 0.87, "unenhanced_sommerfeld_coefficient_mJ_per_K2_per_mol_of_atoms": 2.04, "density_g_per_cm3": 7.87, "volume_Å3_per_atom": 26.23, "magnetic_order": "antiferromagnetic", "kind_of_order_is_decided_in_this_method": true, "net_moment_μB_per_formula_unit": 0.0, "formation_energy_with_spin_orbit_eV_per_atom": -0.93, "band_gap_with_spin_orbit_eV": 0.0, "states_at_fermi_level_with_spin_orbit_per_eV_per_atom": 0.85, "dimensions_of_bonding": 3, "is_polar": true, "nearest_neighbours_Å": {"Y–Pt": 2.89}, "neighbours": {"Y1": "4 Pt (2 at 2.91 and 2 at 2.95 Å) and 9 Y at 3.42 to 3.77 Å", "Y2": "3 Pt (2 at 2.89 and 1 at 2.96 Å) and 7 Y at 3.53 to 3.77 Å", "Pt": "7 Y at 2.89 to 2.96 Å"}, "shortest_distances_of_other_pairs_Å": {"Pt–Pt": 3.73}, "lowest_mixture_of_other_formulas": [{"formula": "Y5Pt3", "space_group": "P4/ncc", "share_of_atoms": 0.533, "formation_energy_eV_per_atom": -1.088, "structure_is_from": "Alexandria"}, {"formula": "Y5Pt2", "space_group": "C2/c", "share_of_atoms": 0.467, "formation_energy_eV_per_atom": -0.857, "structure_is_from": "Alexandria"}], "energy_above_that_mixture_meV_per_atom": 35}, "notes_on_the_results": {"notes": ["The crystal lies 53 meV per atom above another structure of this formula, one from the Materials Project in space group Pnma. That structure has a formation energy of −0.998 eV per atom and 25.2 Å³ per atom, and is listed with 12 atoms in its primitive cell. On its own mesh of k-points, that structure's gap is zero in r²SCAN. The Materials Project or the COD lists a sample in that space group.", "Only some starts reach its moments, and DFT often gives such a metal moments that the real one lacks, so this one's may not be real."]}, "run_times": {"relaxation_and_ground_state": ["The learned potential PET-MAD, first guess at the structure, which DFT may not use (6 atoms): 9 s on 4 vCPUs (AMD EPYC).", "Our DFT code, r²SCAN single point, 18 runs: from 15 s (6 atoms, 240 k-points, light settings) to 1.8 min (6 atoms, 240 k-points, spin-polarised, light settings) on 4 vCPUs (Intel Xeon), summing to 14 min.", "Our DFT code, r²SCAN single point, 2 runs (spin-polarised): 28 s (12 atoms, 144 k-points, light settings) and 52 s (6 atoms, 600 k-points) on 16 vCPUs (Intel Xeon).", "Our DFT code, r²SCAN relaxation (6 atoms, 240 k-points, 6 steps): 35 s on 4 vCPUs (Intel Xeon).", "Our DFT code, r²SCAN relaxation (6 atoms, 240 k-points, spin-polarised, 5 steps): 58 s on 16 vCPUs (Intel Xeon).", "Our DFT code, r²SCAN single point with band energies (6 atoms, 600 k-points, bands at 377 k-points, spin-polarised): 55 s on 16 vCPUs (Intel Xeon).", "Our DFT code, r²SCAN single point with density of states (6 atoms, 144 k-points, 1,152-point k-mesh for the density of states, spin-polarised): 34 s on 16 vCPUs (Intel Xeon).", "Our DFT code, r²SCAN+SOC single point with density of states (6 atoms, 144 k-points, 1,152-point k-mesh for the density of states): 58 s on 16 vCPUs (Intel Xeon).", "Together these used 2.3 vCPU-hours."]}}